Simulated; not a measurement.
{"formula": "Rb2Y2PaTe6", "space_group": "C2/m", "property": "electric field gradients and quadrupole couplings", "method": {"name": "r²SCAN+rVV10", "program": "dft", "known_error": "In our tests on 74 crystals, none a known magnet or with a U, 83 quadrupole couplings lay typically 10% from the measured ones, but small ones can be far off, and in four salts with nearly degenerate d orbitals Fe's Mössbauer splittings were mostly 1.6 to 3 times too large."}, "notes": ["The gradients are for atoms at rest. Vzz is the tensor's principal value of largest size. A coupling is the size of eQVzz/h, for the isotope's tabulated quadrupole moment Q (Stone, IAEA, INDC(NDS)-0833, 2021). A site's number counts its element's sites in the structure's order.", "Spin–orbit coupling is left out, which can move the gradients at and beside Pa and Te. In our tests it moved some heavy elements' by next to nothing, and Bi's in Bi₂Se₃ by over half.", "The gradients are those of the magnetic state, whose order, uneven filling of the orbitals or slight distortion can give a site a gradient or an asymmetry that the structure's symmetry forbids. Where it makes a site's atoms differ, the largest is given. An NQR line leaves out the hyperfine field of that order, which would split it.", "The remaining notes are on the crystal's structure and ground state.", "Few compounds of Pa have been made, so a missing competing phase is likelier than usual.", "A partly filled 5f shell has several states in r²SCAN, and a calculation can end in one that is up to 0.1 eV per atom above the lowest, with another gap and another ranking of the magnetic orders.", "With moments on an open 5f shell, the gap in r²SCAN+rVV10 was typically one to two thirds of HSE06's in our tests, both without spin–orbit coupling, which may narrow them.", "With spin–orbit coupling a gap in r²SCAN+rVV10 is usually too narrow, so it needn't be nearer the real one than the gap without.", "r²SCAN+rVV10 can choose the wrong magnetic order, or give one to a crystal that really has none."], "caution": "Some of these results are doubtful; see the notes after them.", "values": {"sites": {"Rb": {"Vzz_1e21_V_per_m2": -3.03, "asymmetry": 0.02, "Vzz_axis": "at 45° to its shortest bond (to Te)", "isotope": "87Rb", "quadrupole_coupling_size_MHz": 9.77, "highest_NQR_line_MHz": 4.89}, "Y": {"Vzz_1e21_V_per_m2": 0.129, "asymmetry": 0.87}, "Pa": {"Vzz_1e21_V_per_m2": null}, "Te1": {"Vzz_1e21_V_per_m2": -3.52, "asymmetry": 0.49}, "Te2": {"Vzz_1e21_V_per_m2": -3.37, "asymmetry": 0.39}}}, "structure": {"cell": {"a": 7.673, "b": 13.297, "c": 8.985, "beta": 106.62}, "sites": [["Rb", "4g", 0, 0.1664, 0], ["Y", "4h", 0, 0.3325, 0.5], ["Pa", "2c", 0, 0, 0.5], ["Te", "4i", 0.2683, 0, 0.2989], ["Te", "8j", 0.2356, 0.1655, 0.7023]], "relaxed_in": "r²SCAN+rVV10", "starting_structure": "a calculated one from the Alexandria database"}, "ground_state": {"method": "r²SCAN+rVV10", "program": "dft", "energy_above_hull_meV_per_atom": 8, "magnetic_order": "ferromagnetic", "kind_of_order_is_decided_in_this_method": false}, "notes_on_the_results": {"notes": ["In 10²¹ V/m², Vzz comes out as +1.5 (asymmetry 0.99) at Pa. That isn't given as a value, since the f shell may be partly filled, and this calculation can't be relied on for which of its orbitals are filled.", "Where the asymmetry is near 1, Vzz's sign and axis say little.", "The remaining notes are on the crystal's structure and ground state.", "The ground state's moments on protactinium are the spins alone, without the orbital moments that spin–orbit coupling brings. The real moments on protactinium, and their order, may be quite different, or they may vanish.", "The magnetic order is undecided, since the lowest states are too close to rank with confidence. The spins lie 7.7 Å or more apart and hardly couple, so they would be paramagnetic at all but the lowest temperatures."]}, "run_times": {"this_property": ["r²SCAN+rVV10 single point with electric field gradients (11 atoms, 100 k-points, spin-polarised): 67 s on 16 vCPUs (Intel Xeon)."]}}